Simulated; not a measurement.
{"formula": "RhPt3Ga", "space_group": "Cmcm", "property": "plasma frequency and Fermi velocity", "method": {"name": "r²SCAN", "program": "The DFT code and BoltzTraP2 26.3.1", "known_error": "In our tests on 28 metals, its plasma frequencies missed the measured ones by 13% in the median and were mostly too high, most of all in the magnets Fe and FeSn, at 1.7 and 2.6 times the measured."}, "notes": ["BoltzTraP2 interpolated the bands from 4416 irreducible k-points. The sums over the Fermi surface are at 300 K, without spin–orbit coupling. The plasma frequency is Drude's, unscreened. All electrons are taken to have one mean free path λ, which isn't calculated. Correlations that make electrons heavier are left out."], "values": {"plasma_frequency_eV": 3.82, "rms_fermi_velocity_1e5_m_per_s": 3.24, "resistivity_times_mean_free_path_1e-16_ohm_m2": 12.3, "lowest_plasma_frequency_eV": 1.88, "highest_plasma_frequency_eV": 4.5, "resistivity_times_mean_free_path_along_best_axis_1e-16_ohm_m2": 8.63, "resistivity_times_mean_free_path_along_worst_axis_1e-16_ohm_m2": 46.8}, "structure": {"cell": {"a": 3.924, "b": 19.391, "c": 3.868}, "sites": [["Rh", "4c", 0, 0.1519, 0.25], ["Pt", "4c", 0, 0.5555, 0.25], ["Pt", "4c", 0, 0.747, 0.25], ["Pt", "4c", 0, 0.9487, 0.25], ["Ga", "4c", 0, 0.3523, 0.25]], "relaxed_in": "r²SCAN", "starting_structure": "a calculated one from the Alexandria database"}, "ground_state": {"method": "r²SCAN", "program": "dft", "energy_above_hull_meV_per_atom": 57, "magnetic_order": "none"}, "notes_on_the_results": {"notes": ["The plasma frequency is 4.50 eV along a, 4.47 along c and 1.88 along b, with a root mean square of 3.82. On their own k-mesh, these sums have 0.79 states per eV and atom at the Fermi level.", "The resistivity times λ is 8.63 × 10⁻¹⁶ Ω m² along a, 9.45 along c and 46.8 along b, with a harmonic mean of 12.3."]}, "run_times": {"this_property": ["r²SCAN single point with band energies (10 atoms, 280 k-points, bands at 96 k-points): 41 s on 4 vCPUs (Intel Xeon).", "r²SCAN single point with band energies, 12 runs (10 atoms, 280 k-points): from 12 s (bands at 603 k-points) to 47 s (bands at 1,104 k-points) on 16 vCPUs, summing to 4.7 min.", "BoltzTraP2, band interpolation and Boltzmann transport, 4 runs (10 atoms, 9 bands): from 4 s (258 irreducible k-points) to 19 s (1,629 irreducible k-points) on 4 vCPUs (AMD EPYC), summing to 34 s.", "BoltzTraP2, band interpolation and Boltzmann transport (10 atoms, 9 bands, 4,416 irreducible k-points): 70 s on 32 vCPUs (AMD EPYC).", "Together these used 1.9 vCPU-hours."]}}